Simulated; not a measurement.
{"formula": "BaNi3Si2", "space_group": "C2/m", "property": "orbital make-up of the electronic states", "method": {"name": "r²SCAN, with Löwdin's projections of the states", "program": "our DFT code", "known_error": "In our tests on 61 crystals, our DFT code and VASP agreed within 0.05 eV on a centre and 1 point on a share nine times in ten, but another choice of orbitals often changes a share by 10 to 60% of itself, and typically moves a centre by 0.1 eV, or by 0.3 for an early metal's d and 0.7 for a metal's p."}, "notes": ["Our DFT code projects the states on free atoms' orbitals, made orthogonal by Löwdin's method, and our own script averages over energy, so counts and shares are approximate.", "A shell's centre is the mean energy of the middle 80% of its filled states, over all its element's atoms, and its marks are the means around their 10% and 90% points. Its count includes its share of the bonds, so a formally empty shell has one too.", "Energies are from the Fermi level, and states are counted down to −12 eV, or −17 for Ba 5p and Si 3p. A shell may have gaps between its marks, so its centre is a mean and needn't be a level. Weight in a distant band can pull a mark far out, and the centre too.", "Densities of states are of both spins, and are converged to about 5%, except beside narrow peaks and in dips. Those at the Fermi level are averaged over about 0.1 eV, so beside a steep edge they take in its tail.", "The rest of the states lies in shells that aren't named, such as most elements' outer s, or in no orbital, as between the atoms. Most metals' empty p shells aren't projected on, so their neighbours' counts and shares take in part of that weight.", "The empty d shell of Ba is projected on for the shares, and not for the counts.", "The d shell of Ba is wide enough to take in part of the neighbours' states, so its weight at the Fermi level can be too high.", "These states are calculated without spin–orbit coupling, which would split Ba 5p."], "structure": {"cell": {"a": 14.784, "b": 3.877, "c": 7.917, "beta": 113.06}, "sites": [["Ba", "4i", 0.1443, 0, 0.062], ["Ni", "4i", 0.0386, 0, 0.3896], ["Ni", "4i", 0.3128, 0, 0.5498], ["Ni", "4i", 0.412, 0, 0.3698], ["Si", "4i", 0.1797, 0, 0.6324], ["Si", "4i", 0.474, 0, 0.7496]], "relaxed_in": "r²SCAN", "starting_structure": "a calculated one from the Alexandria database"}, "values": {"filled_shells": {"Ba 5p": {"electrons_per_atom": 6.0, "centre_eV": -13.63, "lower_mark_eV": -14.1, "upper_mark_eV": -12.8}, "Ni 3d": {"electrons_per_atom": 8.9, "centre_eV": -2.2, "lower_mark_eV": -3.9, "upper_mark_eV": -0.9}, "Si 3p": {"electrons_per_atom": 3.3, "centre_eV": -3.3, "lower_mark_eV": -6.0, "upper_mark_eV": -0.8}}, "states_at_the_fermi_level_per_eV_per_atom": 0.62, "mean_states_per_eV_per_atom_in_ranges_from_the_fermi_level": {"−1.5 to 0 eV": 1.01, "−0.3 to 0 eV": 0.63, "0 to 0.3 eV": 0.65, "0 to 1.5 eV": 0.51}, "shares_at_the_fermi_level_percent": {"Ni 3d": 46, "Si 3p": 26, "Ba 5d": 15, "the rest": 12}, "states_at_the_fermi_level_per_eV_per_atom_of_its_element": {"Ba 5d": 0.56, "Ni 3d": 0.57, "Si 3p": 0.49}}, "ground_state": {"method": "r²SCAN", "program": "our DFT code", "energy_above_hull_meV_per_atom": 96, "magnetic_order": "none"}, "notes_on_the_results": {"notes": ["Within 1.5 eV of the Fermi level the density of states, per eV and atom and averaged over about 0.1 eV, is highest (2.38) at the lower end of that range. Within 1.5 eV of the Fermi level it is lowest (0.37) at +1.25 eV.", "The remaining notes are on the crystal's structure and ground state.", "Another structure of this formula, one from Alexandria in space group P6_3/mmc, lies 54 meV per atom below the crystal."]}, "run_times": {"this_property": ["Our DFT code, r²SCAN single point with density of states, 2 runs (12 atoms, 500 k-points, 2,916-point k-mesh for the density of states): 2.3 to 2.4 min each on 16 vCPUs (Intel Xeon).", "Of these, the runs added for the analysis of the shells (methods run: r²SCAN) used 38 vCPU-minutes.", "Of these, the runs added for the analysis of the Fermi level (methods run: r²SCAN) used 37 vCPU-minutes.", "A calculation may also rest on runs that weren't added for it."]}}